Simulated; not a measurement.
{"formula": "Ni3Pd2", "space_group": "R-3m", "property": "band gap", "method": {"name": "HSE06, without phonons or spin–orbit coupling", "program": "dft", "known_error": "In our tests HSE06 closed several narrow gaps, of up to 0.3 eV, and an optical one of 0.75 eV. A zero can also be false where the real crystal has a lower symmetry."}, "notes": ["The remaining notes are on the crystal's structure and ground state.", "r²SCAN can give a metal moments that are too large, or that the real one lacks, and can choose the wrong order."], "caution": "The crystal's structure or ground state is in some doubt; see the notes after the results.", "structure": {"cell": {"a": 2.64, "c": 31.405}, "sites": [["Ni", "3a", 0, 0, 0], ["Ni", "6c", 0, 0, 0.3949], ["Pd", "6c", 0, 0, 0.2048]], "relaxed_in": "r²SCAN", "starting_structure": "a calculated one from the Alexandria database"}, "values": {"band_gap_eV": 0.0}, "ground_state": {"method": "r²SCAN", "program": "dft", "energy_above_hull_meV_per_atom": 77, "band_gap_eV": 0.0, "magnetic_order": "antiferromagnetic", "kind_of_order_is_decided_in_this_method": false}, "notes_on_the_results": {"notes": ["The remaining notes are on the crystal's structure and ground state.", "The magnetic order is undecided, since the lowest states are too close to rank with confidence."]}, "run_times": {"this_property": ["HSE06 single point with band energies (10 atoms, 121 k-points, bands at 11 k-points, spin-polarised): 73 s on 16 vCPUs (AMD EPYC).", "HSE06 single point (10 atoms, 121 k-points, spin-polarised): 15 s on 16 vCPUs (AMD EPYC).", "Together these used 23 vCPU-minutes."]}}